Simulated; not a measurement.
{"formula": "Mg2Ti3O8", "space_group": "P6_3mc", "property": "refractive index and optical absorption", "method": {"name": "r²SCAN by independent particles, moved to HSE06's gap, without excitons, local fields, phonons or spin–orbit coupling", "program": "dft", "known_error": "In our tests on 54 crystals with direct gaps over 1.2 eV, it missed the refractive index measured below the gap by 3% on average, while Abbe numbers were about a quarter too high, and absorption near the edge was often only half the measured."}, "notes": ["The onsets share the error of HSE06's gap. In our tests on 35 oxides of early transition metals to which it gave over 4 eV, HSE06's gap was always wider than the measured one, mostly an edge of absorption, by 1.0 eV on average.", "The remaining notes are on the crystal's structure and ground state.", "In a wide-gap oxide of Ti, V, Nb, Ta, Mo or W, the gap in r²SCAN is typically 0 to 15% below the measured edge of absorption, by our tests."], "caution": "The crystal's structure or ground state is in some doubt; see the notes after the results.", "values": {"refractive_index_at_long_wavelengths": 2.1, "electronic_permittivity": 4.39, "refractive_index_at_589_nm": 2.16, "refractive_index_at_589_nm_by_polarisation": {"across c": 2.24, "along c": 1.98}, "birefringence_at_long_wavelengths": 0.229, "birefringence_at_589_nm": 0.256, "abbe_number": 24, "onset_of_direct_absorption_at_1_per_μm_eV": 4.51, "onset_above_band_gap_eV": 0.12, "onset_of_direct_absorption_at_10_per_μm_eV": 4.64, "direct_absorption_at_589_nm_per_μm": 0, "efficiency_of_an_ideal_solar_cell_0.5_μm_thick_by_direct_absorption_percent": 0.0}, "structure": {"cell": {"a": 5.915, "c": 9.341}, "sites": [["Mg", "2b", "1/3", "2/3", 0], ["Mg", "2b", "1/3", "2/3", 0.3931], ["Ti", "6c", 0.1628, 0.8372, 0.6726], ["O", "2a", 0, 0, 0.0649], ["O", "2b", "1/3", "2/3", 0.7856], ["O", "6c", 0.1634, 0.8366, 0.2713], ["O", "6c", 0.4811, 0.5189, 0.5503]], "relaxed_in": "r²SCAN", "starting_structure": "a calculated one from the Materials Project"}, "ground_state": {"method": "r²SCAN", "program": "dft", "energy_above_hull_meV_per_atom": 48, "magnetic_order": "none"}, "notes_on_the_results": {"notes": ["Every transition is moved up by 1.24 eV, which makes the least direct gap 4.51 eV, as in HSE06. The band gap in HSE06 is 4.39 eV, and without phonons nothing is absorbed between the two.", "The transition across r²SCAN's least direct gap, at Γ, is weak: its Kane energy 2|p|²/m is 0.46 eV, as a mean over polarisations (0.70 across c and 0.00 along c). Several states lie at each end, and the Kane energy is summed over those at one end. The first transition at that point whose mean Kane energy is 1 eV or more lies 0.72 eV higher.", "Some polarisation reaches 1 per μm at 4.51 eV, and at 4.68 eV all of them do, a spread of 0.17 eV. By axis, it is first reached at 4.51 eV across c and 4.68 eV along c.", "Up to 12 eV, the mean ε₂, smoothed, has peaks of 6.8 at 5.5 eV and 9.1 at 8.9 eV.", "The remaining notes are on the crystal's structure and ground state.", "Learned potentials relaxed some other structures of this formula and put them higher, and DFT didn't calculate them, so one may still be lower."]}, "run_times": {"this_property": ["HSE06 single point with band energies (26 atoms, 32 k-points, bands at 1 k-point): 30 s on 16 vCPUs (AMD EPYC).", "r²SCAN single point with independent-particle optics, 2 runs (26 atoms, 75 k-points): 24 s (1 k-point for the optics, 68 empty bands) and 13 min (97 empty bands) on 4 vCPUs (AMD EPYC).", "Together these used 63 vCPU-minutes."]}}